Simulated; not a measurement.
{"material": "amorphous Sc₀.₈Si₀.₂O₁.₁₆N₀.₂₉ on GaN", "family": "amorphous insulators on GaN and silicon carbide", "design": {"channel": "GaN", "host": "Sc", "guest": "Si", "share": 0.2, "nitrogen": 0.2}, "what": "one periodic stack of amorphous Sc₀.₈Si₀.₂O₁.₁₆N₀.₂₉ and GaN(0001), with two interfaces", "formula": "Ga120Sc40H18N136O65Si10", "method": "Quenched from the melt with the learned potential PET-MAD, and partly relaxed in r²SCAN with the channel's inner planes held. The barriers use this stack's line-up, HSE06 edges for the channel, and dielectric-dependent PBE0 edges for the vibrating glass. The channel is two mirrored halves, whose backs are capped with hydrogen and face each other across a gap.", "check_against_measurements": {"summary": "Barriers for holes were compared with 18 photoemission values from three groups, mostly of simple oxides on GaN. A change of insulator within one group's values was 0.63 eV off, against 1.03 eV for predicting no change, but among the metal oxides alone it was hardly better than predicting no change. Barriers for electrons failed the same check (1.6 eV off, no better than no change), and oxynitrides, the interface's own dipole and the other properties are unchecked.", "properties": {"barrier for holes": {"bar": "missed, with an error in a change of 0.63 eV, where 0.5 was allowed and predicting no change gives 1.03", "least_change_taken_as_resolved": "0.65 eV"}}, "failed": {"barrier for electrons": "an error in a change of 1.63 eV, against a bar of 0.50 and 1.60 for predicting no change"}}, "known_limit": "Against 12 measured cases on GaN and SiC, ten of this method's conduction edges were within about 0.8 eV, as often high as low. MgO's was about 3 eV too low, and that of an oxide of Al and Ti 1.5 eV too high. So a change in the barrier for electrons between insulators was no better than predicting none.", "caveats": ["By our own rule, a cell is partly crystallised if its cations' strongest Bragg peak is over half a perfect crystal's. Glassy ones have 0.15 to 0.4 of it, and some lie between.", "The hybrid's gaps of these glasses can miss those of real films by about 2 eV either way. Silica's is 9.9 eV against a measured 8.9 (Afanas'ev and Stesmans, 2000), and MgO's barriers on GaN are 2.3 eV for holes and 0.1 for electrons, against a measured 1.2 and 2.8 (Supardan and colleagues, 2019)."], "quench_ps": 13.8, "partly_crystallised": false, "strongest_bragg_peak_of_the_cations": 0.33, "barriers_ev": {"electrons": 2.443, "holes": -0.749}, "r2scan_gap_at_one_k_point_ev": 1.033, "largest_force_left_ev_angstrom": 0.078, "structure_from_learned_potential": {"lattice_angstrom": [[9.567, 5.524, 0.0], [-9.567, 5.524, 0.0], [0.0, 0.0, 46.571]], "sites_fractional": [["Ga", 0.0057, 0.499, 0.604], ["Ga", 0.1713, 0.8346, 0.5952], ["Ga", 0.0065, 0.0034, 0.6013], ["Ga", 0.1727, 0.3333, 0.6013], ["Ga", 0.3405, 0.6656, 0.6033], ["Ga", 0.3353, 0.1702, 0.6019], ["Ga", 0.508, 0.5036, 0.6028], ["Ga", 0.671, 0.8354, 0.6009], ["Ga", 0.5069, 0.0022, 0.6034], ["Ga", 0.6733, 0.3352, 0.6029], ["Ga", 0.8406, 0.671, 0.6048], ["Ga", 0.8383, 0.1698, 0.6019], ["N", 0.1718, 0.6666, 0.5898], ["N", 0.339, 0.0032, 0.5894], ["N", 0.1709, 0.1655, 0.5869], ["N", 0.341, 0.5017, 0.5881], ["N", 0.5013, 0.8349, 0.5886], ["N", 0.505, 0.3343, 0.5896], ["N", 0.6758, 0.6703, 0.5886], ["N", 0.8395, 0.0027, 0.5887], ["N", 0.6698, 0.1687, 0.5883], ["N", 0.8404, 0.504, 0.5902], ["N", 0.0036, 0.8344, 0.5885], ["N", 0.0048, 0.3354, 0.5882], ["Ga", 0.1672, 0.6642, 0.5463], ["Ga", 0.3361, 0.0025, 0.5461], ["Ga", 0.1672, 0.1668, 0.5458], ["Ga", 0.3346, 0.5, 0.5467], ["Ga", 0.4998, 0.8335, 0.5468], ["Ga", 0.501, 0.3341, 0.547], ["Ga", 0.6679, 0.6669, 0.5468], ["Ga", 0.834, 0.0007, 0.5465], ["Ga", 0.6672, 0.1672, 0.5467], ["Ga", 0.8344, 0.5007, 0.5475], ["Ga", 0.9981, 0.833, 0.5459], ["Ga", 0.0004, 0.3334, 0.5467], ["N", 0.0, 0.5, 0.533], ["N", 0.1667, 0.8333, 0.533], ["N", 0.0, 0.0, 0.533], ["N", 0.1667, 0.3333, 0.533], ["N", 0.3333, 0.6667, 0.533], ["N", 0.3333, 0.1667, 0.533], ["N", 0.5, 0.5, 0.533], ["N", 0.6667, 0.8333, 0.533], ["N", 0.5, 0.0, 0.533], ["N", 0.6667, 0.3333, 0.533], ["N", 0.8333, 0.6667, 0.533], ["N", 0.8333, 0.1667, 0.533], ["Ga", 0.0, 0.5, 0.4909], ["Ga", 0.1667, 0.8333, 0.4909], ["Ga", 0.0, 0.0, 0.4909], ["Ga", 0.1667, 0.3333, 0.4909], ["Ga", 0.3333, 0.6667, 0.4909], ["Ga", 0.3333, 0.1667, 0.4909], ["Ga", 0.5, 0.5, 0.4909], ["Ga", 0.6667, 0.8333, 0.4909], ["Ga", 0.5, 0.0, 0.4909], ["Ga", 0.6667, 0.3333, 0.4909], ["Ga", 0.8333, 0.6667, 0.4909], ["Ga", 0.8333, 0.1667, 0.4909], ["N", 0.1667, 0.6667, 0.4772], ["N", 0.3333, 1.0, 0.4772], ["N", 0.1667, 0.1667, 0.4772], ["N", 0.3333, 0.5, 0.4772], ["N", 0.5, 0.8333, 0.4772], ["N", 0.5, 0.3333, 0.4772], ["N", 0.6667, 0.6667, 0.4772], ["N", 0.8333, 1.0, 0.4772], ["N", 0.6667, 0.1667, 0.4772], ["N", 0.8333, 0.5, 0.4772], ["N", 0.0, 0.8333, 0.4772], ["N", 1.0, 0.3333, 0.4772], ["Ga", 0.1667, 0.6667, 0.4352], ["Ga", 0.3333, 1.0, 0.4352], ["Ga", 0.1667, 0.1667, 0.4352], ["Ga", 0.3333, 0.5, 0.4352], ["Ga", 0.5, 0.8333, 0.4352], ["Ga", 0.5, 0.3333, 0.4352], ["Ga", 0.6667, 0.6667, 0.4352], ["Ga", 0.8333, 1.0, 0.4352], ["Ga", 0.6667, 0.1667, 0.4352], ["Ga", 0.8333, 0.5, 0.4352], ["Ga", 0.0, 0.8333, 0.4352], ["Ga", 1.0, 0.3333, 0.4352], ["N", 0.0, 0.5, 0.4214], ["N", 0.1667, 0.8333, 0.4214], ["N", 0.0, 0.0, 0.4214], ["N", 0.1667, 0.3333, 0.4214], ["N", 0.3333, 0.6667, 0.4214], ["N", 0.3333, 0.1667, 0.4214], ["N", 0.5, 0.5, 0.4214], ["N", 0.6667, 0.8333, 0.4214], ["N", 0.5, 0.0, 0.4214], ["N", 0.6667, 0.3333, 0.4214], ["N", 0.8333, 0.6667, 0.4214], ["N", 0.8333, 0.1667, 0.4214], ["Ga", 0.0, 0.5, 0.3794], ["Ga", 0.1667, 0.8333, 0.3794], ["Ga", 0.0, 0.0, 0.3794], ["Ga", 0.1667, 0.3333, 0.3794], ["Ga", 0.3333, 0.6667, 0.3794], ["Ga", 0.3333, 0.1667, 0.3794], ["Ga", 0.5, 0.5, 0.3794], ["Ga", 0.6667, 0.8333, 0.3794], ["Ga", 0.5, 0.0, 0.3794], ["Ga", 0.6667, 0.3333, 0.3794], ["Ga", 0.8333, 0.6667, 0.3794], ["Ga", 0.8333, 0.1667, 0.3794], ["N", 0.1667, 0.6667, 0.3657], ["N", 0.3333, 1.0, 0.3657], ["N", 0.1667, 0.1667, 0.3657], ["N", 0.3333, 0.5, 0.3657], ["N", 0.5, 0.8333, 0.3657], ["N", 0.5, 0.3333, 0.3657], ["N", 0.6667, 0.6667, 0.3657], ["N", 0.8333, 1.0, 0.3657], ["N", 0.6667, 0.1667, 0.3657], ["N", 0.8333, 0.5, 0.3657], ["N", 0.0, 0.8333, 0.3657], ["N", 1.0, 0.3333, 0.3657], ["H", 0.3333, 1.0, 0.3438], ["H", 0.1667, 0.1667, 0.3438], ["H", 0.3333, 0.5, 0.3438], ["H", 0.5, 0.8333, 0.3438], ["H", 0.6667, 0.6667, 0.3438], ["H", 0.6667, 0.1667, 0.3438], ["H", 0.8333, 0.5, 0.3438], ["H", 0.0, 0.8333, 0.3438], ["H", 1.0, 0.3333, 0.3438], ["Ga", 0.994, 0.498, 0.9993], ["Ga", 0.1665, 0.8314, 0.0064], ["Ga", 0.0003, 0.0033, 0.0068], ["Ga", 0.1637, 0.3377, 0.0005], ["Ga", 0.3341, 0.6669, 0.0006], ["Ga", 0.334, 0.1733, 0.9963], ["Ga", 0.4945, 0.5007, 0.9992], ["Ga", 0.6614, 0.8321, 0.998], ["Ga", 0.501, 0.9989, 0.0038], ["Ga", 0.6624, 0.328, 0.9991], ["Ga", 0.8239, 0.6593, 0.9989], ["Ga", 0.831, 0.1694, 0.0006], ["N", 0.1622, 0.6637, 0.014], ["N", 0.3308, 0.0038, 0.0121], ["N", 0.1683, 0.1674, 0.0138], ["N", 0.3308, 0.5011, 0.0151], ["N", 0.5018, 0.8337, 0.0155], ["N", 0.4987, 0.3328, 0.0126], ["N", 0.663, 0.6673, 0.0129], ["N", 0.831, 0.9997, 0.0128], ["N", 0.6663, 0.1684, 0.0154], ["N", 0.8268, 0.4969, 0.0135], ["N", 0.9963, 0.8311, 0.0122], ["N", 0.9962, 0.3335, 0.0144], ["Ga", 0.1663, 0.6639, 0.0565], ["Ga", 0.3346, 0.0028, 0.0562], ["Ga", 0.1695, 0.1692, 0.0563], ["Ga", 0.3338, 0.5002, 0.0561], ["Ga", 0.5005, 0.8325, 0.0565], ["Ga", 0.5006, 0.334, 0.055], ["Ga", 0.6652, 0.6664, 0.0551], ["Ga", 0.8305, 0.9998, 0.0562], ["Ga", 0.6678, 0.1684, 0.0566], ["Ga", 0.832, 0.4987, 0.0554], ["Ga", 0.9978, 0.8313, 0.057], ["Ga", 0.9999, 0.3335, 0.0559], ["N", 0.0, 0.5, 0.0695], ["N", 0.1667, 0.8333, 0.0695], ["N", 0.0, 0.0, 0.0695], ["N", 0.1667, 0.3333, 0.0695], ["N", 0.3333, 0.6667, 0.0695], ["N", 0.3333, 0.1667, 0.0695], ["N", 0.5, 0.5, 0.0695], ["N", 0.6667, 0.8333, 0.0695], ["N", 0.5, 0.0, 0.0695], ["N", 0.6667, 0.3333, 0.0695], ["N", 0.8333, 0.6667, 0.0695], ["N", 0.8333, 0.1667, 0.0695], ["Ga", 0.0, 0.5, 0.1115], ["Ga", 0.1667, 0.8333, 0.1115], ["Ga", 0.0, 0.0, 0.1115], ["Ga", 0.1667, 0.3333, 0.1115], ["Ga", 0.3333, 0.6667, 0.1115], ["Ga", 0.3333, 0.1667, 0.1115], ["Ga", 0.5, 0.5, 0.1115], ["Ga", 0.6667, 0.8333, 0.1115], ["Ga", 0.5, 0.0, 0.1115], ["Ga", 0.6667, 0.3333, 0.1115], ["Ga", 0.8333, 0.6667, 0.1115], ["Ga", 0.8333, 0.1667, 0.1115], ["N", 0.1667, 0.6667, 0.1253], ["N", 0.3333, 1.0, 0.1253], ["N", 0.1667, 0.1667, 0.1253], ["N", 0.3333, 0.5, 0.1253], ["N", 0.5, 0.8333, 0.1253], ["N", 0.5, 0.3333, 0.1253], ["N", 0.6667, 0.6667, 0.1253], ["N", 0.8333, 1.0, 0.1253], ["N", 0.6667, 0.1667, 0.1253], ["N", 0.8333, 0.5, 0.1253], ["N", 0.0, 0.8333, 0.1253], ["N", 1.0, 0.3333, 0.1253], ["Ga", 0.1667, 0.6667, 0.1673], ["Ga", 0.3333, 1.0, 0.1673], ["Ga", 0.1667, 0.1667, 0.1673], ["Ga", 0.3333, 0.5, 0.1673], ["Ga", 0.5, 0.8333, 0.1673], ["Ga", 0.5, 0.3333, 0.1673], ["Ga", 0.6667, 0.6667, 0.1673], ["Ga", 0.8333, 1.0, 0.1673], ["Ga", 0.6667, 0.1667, 0.1673], ["Ga", 0.8333, 0.5, 0.1673], ["Ga", 0.0, 0.8333, 0.1673], ["Ga", 1.0, 0.3333, 0.1673], ["N", 0.0, 0.5, 0.181], ["N", 0.1667, 0.8333, 0.181], ["N", 0.0, 0.0, 0.181], ["N", 0.1667, 0.3333, 0.181], ["N", 0.3333, 0.6667, 0.181], ["N", 0.3333, 0.1667, 0.181], ["N", 0.5, 0.5, 0.181], ["N", 0.6667, 0.8333, 0.181], ["N", 0.5, 0.0, 0.181], ["N", 0.6667, 0.3333, 0.181], ["N", 0.8333, 0.6667, 0.181], ["N", 0.8333, 0.1667, 0.181], ["Ga", 0.0, 0.5, 0.2231], ["Ga", 0.1667, 0.8333, 0.2231], ["Ga", 0.0, 0.0, 0.2231], ["Ga", 0.1667, 0.3333, 0.2231], ["Ga", 0.3333, 0.6667, 0.2231], ["Ga", 0.3333, 0.1667, 0.2231], ["Ga", 0.5, 0.5, 0.2231], ["Ga", 0.6667, 0.8333, 0.2231], ["Ga", 0.5, 0.0, 0.2231], ["Ga", 0.6667, 0.3333, 0.2231], ["Ga", 0.8333, 0.6667, 0.2231], ["Ga", 0.8333, 0.1667, 0.2231], ["N", 0.1667, 0.6667, 0.2368], ["N", 0.3333, 1.0, 0.2368], ["N", 0.1667, 0.1667, 0.2368], ["N", 0.3333, 0.5, 0.2368], ["N", 0.5, 0.8333, 0.2368], ["N", 0.5, 0.3333, 0.2368], ["N", 0.6667, 0.6667, 0.2368], ["N", 0.8333, 1.0, 0.2368], ["N", 0.6667, 0.1667, 0.2368], ["N", 0.8333, 0.5, 0.2368], ["N", 0.0, 0.8333, 0.2368], ["N", 1.0, 0.3333, 0.2368], ["H", 0.3333, 1.0, 0.2587], ["H", 0.1667, 0.1667, 0.2587], ["H", 0.3333, 0.5, 0.2587], ["H", 0.5, 0.8333, 0.2587], ["H", 0.6667, 0.6667, 0.2587], ["H", 0.6667, 0.1667, 0.2587], ["H", 0.8333, 0.5, 0.2587], ["H", 0.0, 0.8333, 0.2587], ["H", 1.0, 0.3333, 0.2587], ["Si", 0.3119, 0.3499, 0.9485], ["Si", 0.3203, 0.5365, 0.7205], ["N", 0.8431, 0.2938, 0.8003], ["O", 0.0916, 0.8545, 0.6994], ["O", 0.5564, 0.8439, 0.6941], ["O", 0.8144, 0.1669, 0.641], ["Sc", 0.028, 0.5829, 0.7186], ["O", 0.6295, 0.1549, 0.7544], ["N", 0.0431, 0.1658, 0.7872], ["O", 0.677, 0.7003, 0.8996], ["Sc", 0.0706, 0.3242, 0.76], ["N", 0.9597, 0.3271, 0.8549], ["N", 0.1446, 0.1634, 0.6901], ["O", 0.868, 0.6908, 0.6447], ["O", 0.8078, 0.454, 0.847], ["O", 0.1769, 0.6774, 0.8709], ["O", 0.318, 0.1628, 0.6431], ["Si", 0.2514, 0.6743, 0.9016], ["O", 0.8123, 0.1772, 0.9607], ["Sc", 0.2533, 0.11, 0.8449], ["N", 0.1316, 0.7006, 0.8084], ["N", 0.6625, 0.1751, 0.8502], ["O", 0.3405, 0.6367, 0.6425], ["Si", 0.7045, 0.2708, 0.78], ["Sc", 0.4659, 0.279, 0.9131], ["O", 0.4812, 0.3159, 0.7452], ["N", 0.3046, 0.5086, 0.8575], ["Sc", 0.9709, 0.1729, 0.8291], ["O", 0.4492, 0.6559, 0.7392], ["Sc", 0.7847, 0.7795, 0.9343], ["O", 0.3576, 0.0805, 0.6981], ["Sc", 0.271, 0.8702, 0.7834], ["O", 0.7613, 0.415, 0.7601], ["N", 0.8113, 0.0214, 0.8563], ["Sc", 0.8527, 0.334, 0.6649], ["Si", 0.8588, 0.7186, 0.7585], ["O", 0.8365, 0.4628, 0.6975], ["O", 0.3103, 0.8927, 0.7368], ["O", 0.4596, 0.4799, 0.9606], ["O", 0.6679, 0.8413, 0.9581], ["Sc", 0.6763, 0.9996, 0.6645], ["O", 0.358, 0.2829, 0.8138], ["Si", 0.6597, 0.1479, 0.947], ["O", 0.0199, 0.4823, 0.6437], ["O", 0.3558, 0.7105, 0.9636], ["O", 0.3168, 0.5819, 0.7984], ["Sc", 0.3449, 0.2695, 0.7126], ["O", 0.6427, 0.1478, 0.6946], ["Sc", 0.6639, 0.7694, 0.7225], ["Sc", 0.6547, 0.3155, 0.7215], ["Sc", 0.039, 0.8083, 0.8257], ["N", 0.113, 0.1665, 0.8558], ["O", 0.6517, 0.9163, 0.7474], ["Sc", 0.0073, 0.3425, 0.9381], ["O", 0.8603, 0.3543, 0.9104], ["O", 0.4347, 0.8874, 0.8533], ["Sc", 0.6241, 0.9517, 0.8327], ["N", 0.859, 0.6895, 0.7943], ["Sc", 0.4953, 0.6304, 0.8755], ["O", 0.326, 0.3527, 0.9131], ["Sc", 0.492, 0.844, 0.9391], ["Sc", 0.8178, 0.4874, 0.934], ["Sc", 0.5177, 0.6742, 0.6633], ["Sc", 0.9639, 0.5574, 0.785], ["Sc", 0.9811, 0.4983, 0.8797], ["O", 0.8742, 0.8643, 0.7454], ["O", 0.5846, 0.5185, 0.8488], ["Sc", 0.7178, 0.7268, 0.8206], ["O", 0.333, 0.2095, 0.9566], ["Sc", 0.4966, 0.0501, 0.8774], ["O", 0.7188, 0.7045, 0.6868], ["Sc", 0.4974, 0.7347, 0.7808], ["Sc", 0.4935, 0.1664, 0.6649], ["Sc", 0.2976, 0.6937, 0.8333], ["Sc", 0.3872, 0.4765, 0.8216], ["Sc", 0.1654, 0.3376, 0.8814], ["O", 0.6463, 0.4322, 0.9056], ["N", 0.1636, 0.3334, 0.9612], ["O", 0.7041, 0.6146, 0.7435], ["O", 0.9699, 0.4853, 0.9609], ["Si", 0.172, 0.167, 0.6539], ["O", 0.5477, 0.7394, 0.8386], ["O", 0.681, 0.3424, 0.6436], ["O", 0.5127, 0.0186, 0.643], ["N", 0.1976, 0.9852, 0.8054], ["Si", 0.9902, 0.1581, 0.6989], ["O", 0.8605, 0.0065, 0.687], ["Sc", 0.2221, 0.1472, 0.7815], ["O", 0.7241, 0.8943, 0.7992], ["O", 0.2519, 0.387, 0.7385], ["Si", 0.8166, 0.3099, 0.8368], ["O", 0.1444, 0.5075, 0.9094], ["O", 0.2563, 0.8059, 0.9192], ["O", 0.2065, 0.5754, 0.7068], ["O", 0.972, 0.9084, 0.9167], ["O", 0.0375, 0.4848, 0.7532], ["O", 0.4418, 0.869, 0.7966], ["O", 0.9944, 0.3022, 0.6873], ["O", 0.6514, 0.2903, 0.9576], ["Sc", 0.8121, 0.1672, 0.8868], ["Si", 0.2298, 0.9643, 0.7182], ["Sc", 0.1818, 0.4637, 0.6641], ["O", 0.5566, 0.5899, 0.7932], ["Sc", 0.5713, 0.3229, 0.8434], ["N", 0.4237, 0.1891, 0.8734], ["O", 0.9847, 0.6898, 0.7478], ["O", 0.0424, 0.0102, 0.6413], ["O", 0.5523, 0.5327, 0.6416], ["O", 0.2136, 0.0695, 0.741], ["Sc", 0.7597, 0.5994, 0.8773], ["Sc", 0.5981, 0.4557, 0.7734], ["Sc", 0.0915, 0.8229, 0.903], ["O", 0.657, 0.8425, 0.64], ["O", 0.4149, 0.7141, 0.9036], ["O", 0.53, 0.0174, 0.9651], ["O", 0.8106, 0.6466, 0.9598], ["O", 0.8641, 0.7783, 0.8514], ["N", 0.9272, 0.6298, 0.9016], ["N", 0.1783, 0.3097, 0.6403], ["Sc", 0.9308, 0.8567, 0.6739], ["O", 0.3798, 0.5012, 0.6914], ["O", 0.1236, 0.9228, 0.8655], ["Sc", 0.9591, 0.9848, 0.8764], ["O", 0.5419, 0.3469, 0.6903], ["Sc", 0.538, 0.9785, 0.7259], ["N", 0.6176, 0.0766, 0.914], ["Sc", 0.6946, 0.5228, 0.6668], ["Sc", 0.8552, 0.0106, 0.7661], ["O", 0.9532, 0.1625, 0.7332], ["O", 0.5977, 0.2953, 0.8006], ["O", 0.9891, 0.1992, 0.9068]]}, "structure_after_r2scan": {"lattice_angstrom": [[9.567, 5.524, 0.0], [-9.567, 5.524, 0.0], [0.0, 0.0, 46.571]], "sites_fractional": [["Ga", 0.0055, 0.5004, 0.6038], ["Ga", 0.171, 0.836, 0.596], ["Ga", 0.0069, 0.0055, 0.6017], ["Ga", 0.1726, 0.335, 0.6011], ["Ga", 0.3411, 0.6675, 0.6034], ["Ga", 0.3347, 0.1713, 0.6021], ["Ga", 0.5079, 0.5053, 0.6034], ["Ga", 0.6716, 0.8376, 0.6014], ["Ga", 0.5076, 0.0036, 0.6036], ["Ga", 0.6734, 0.3365, 0.6032], ["Ga", 0.8402, 0.6724, 0.6052], ["Ga", 0.8383, 0.1711, 0.6022], ["N", 0.1722, 0.6685, 0.5896], ["N", 0.3388, 0.0043, 0.5894], ["N", 0.1709, 0.1666, 0.5867], ["N", 0.3417, 0.5037, 0.588], ["N", 0.5023, 0.8364, 0.5886], ["N", 0.5047, 0.3357, 0.5896], ["N", 0.6759, 0.6723, 0.5886], ["N", 0.8401, 0.0045, 0.5887], ["N", 0.6701, 0.1702, 0.5882], ["N", 0.8404, 0.5056, 0.59], ["N", 0.004, 0.8364, 0.5886], ["N", 0.0045, 0.3367, 0.588], ["Ga", 0.1673, 0.6646, 0.5466], ["Ga", 0.3361, 0.0025, 0.5465], ["Ga", 0.1671, 0.1669, 0.546], ["Ga", 0.335, 0.5004, 0.5468], ["Ga", 0.5, 0.8337, 0.547], ["Ga", 0.5011, 0.3344, 0.5474], ["Ga", 0.6679, 0.6672, 0.5472], ["Ga", 0.8341, 0.001, 0.5469], ["Ga", 0.6672, 0.1675, 0.5469], ["Ga", 0.8343, 0.5009, 0.5478], ["Ga", 0.9981, 0.8332, 0.5463], ["Ga", 0.0002, 0.3334, 0.5468], ["N", 0.0, 0.5, 0.533], ["N", 0.1667, 0.8333, 0.533], ["N", 0.0, 0.0, 0.533], ["N", 0.1667, 0.3333, 0.533], ["N", 0.3333, 0.6667, 0.533], ["N", 0.3333, 0.1667, 0.533], ["N", 0.5, 0.5, 0.533], ["N", 0.6667, 0.8333, 0.533], ["N", 0.5, 0.0, 0.533], ["N", 0.6667, 0.3333, 0.533], ["N", 0.8333, 0.6667, 0.533], ["N", 0.8333, 0.1667, 0.533], ["Ga", 0.0, 0.5, 0.4909], ["Ga", 0.1667, 0.8333, 0.4909], ["Ga", 0.0, 0.0, 0.4909], ["Ga", 0.1667, 0.3333, 0.4909], ["Ga", 0.3333, 0.6667, 0.4909], ["Ga", 0.3333, 0.1667, 0.4909], ["Ga", 0.5, 0.5, 0.4909], ["Ga", 0.6667, 0.8333, 0.4909], ["Ga", 0.5, 0.0, 0.4909], ["Ga", 0.6667, 0.3333, 0.4909], ["Ga", 0.8333, 0.6667, 0.4909], ["Ga", 0.8333, 0.1667, 0.4909], ["N", 0.1667, 0.6667, 0.4772], ["N", 0.3333, 1.0, 0.4772], ["N", 0.1667, 0.1667, 0.4772], ["N", 0.3333, 0.5, 0.4772], ["N", 0.5, 0.8333, 0.4772], ["N", 0.5, 0.3333, 0.4772], ["N", 0.6667, 0.6667, 0.4772], ["N", 0.8333, 1.0, 0.4772], ["N", 0.6667, 0.1667, 0.4772], ["N", 0.8333, 0.5, 0.4772], ["N", 0.0, 0.8333, 0.4772], ["N", 1.0, 0.3333, 0.4772], ["Ga", 0.1667, 0.6667, 0.4352], ["Ga", 0.3333, 1.0, 0.4352], ["Ga", 0.1667, 0.1667, 0.4352], ["Ga", 0.3333, 0.5, 0.4352], ["Ga", 0.5, 0.8333, 0.4352], ["Ga", 0.5, 0.3333, 0.4352], ["Ga", 0.6667, 0.6667, 0.4352], ["Ga", 0.8333, 1.0, 0.4352], ["Ga", 0.6667, 0.1667, 0.4352], ["Ga", 0.8333, 0.5, 0.4352], ["Ga", 0.0, 0.8333, 0.4352], ["Ga", 1.0, 0.3333, 0.4352], ["N", 0.0, 0.5, 0.4214], ["N", 0.1667, 0.8333, 0.4214], ["N", 0.0, 0.0, 0.4214], ["N", 0.1667, 0.3333, 0.4214], ["N", 0.3333, 0.6667, 0.4214], ["N", 0.3333, 0.1667, 0.4214], ["N", 0.5, 0.5, 0.4214], ["N", 0.6667, 0.8333, 0.4214], ["N", 0.5, 0.0, 0.4214], ["N", 0.6667, 0.3333, 0.4214], ["N", 0.8333, 0.6667, 0.4214], ["N", 0.8333, 0.1667, 0.4214], ["Ga", 0.0, 0.5, 0.3794], ["Ga", 0.1667, 0.8333, 0.3794], ["Ga", 0.0, 0.0, 0.3794], ["Ga", 0.1667, 0.3333, 0.3794], ["Ga", 0.3333, 0.6667, 0.3794], ["Ga", 0.3333, 0.1667, 0.3794], ["Ga", 0.5, 0.5, 0.3794], ["Ga", 0.6667, 0.8333, 0.3794], ["Ga", 0.5, 0.0, 0.3794], ["Ga", 0.6667, 0.3333, 0.3794], ["Ga", 0.8333, 0.6667, 0.3794], ["Ga", 0.8333, 0.1667, 0.3794], ["N", 0.1667, 0.6667, 0.3657], ["N", 0.3333, 1.0, 0.3657], ["N", 0.1667, 0.1667, 0.3657], ["N", 0.3333, 0.5, 0.3657], ["N", 0.5, 0.8333, 0.3657], ["N", 0.5, 0.3333, 0.3657], ["N", 0.6667, 0.6667, 0.3657], ["N", 0.8333, 1.0, 0.3657], ["N", 0.6667, 0.1667, 0.3657], ["N", 0.8333, 0.5, 0.3657], ["N", 0.0, 0.8333, 0.3657], ["N", 1.0, 0.3333, 0.3657], ["H", 0.3333, 1.0, 0.3438], ["H", 0.1667, 0.1667, 0.3438], ["H", 0.3333, 0.5, 0.3438], ["H", 0.5, 0.8333, 0.3438], ["H", 0.6667, 0.6667, 0.3438], ["H", 0.6667, 0.1667, 0.3438], ["H", 0.8333, 0.5, 0.3438], ["H", 0.0, 0.8333, 0.3438], ["H", 1.0, 0.3333, 0.3438], ["Ga", 0.9904, 0.4946, 0.9987], ["Ga", 0.164, 0.8289, 0.0058], ["Ga", 0.9985, 0.0024, 0.0056], ["Ga", 0.1604, 0.3348, 0.0002], ["Ga", 0.3306, 0.6638, 0.0002], ["Ga", 0.3311, 0.1701, 0.9967], ["Ga", 0.4899, 0.4962, 0.9983], ["Ga", 0.6574, 0.8282, 0.9973], ["Ga", 0.4979, 0.9955, 0.0036], ["Ga", 0.6595, 0.3249, 0.9986], ["Ga", 0.8196, 0.6544, 0.9984], ["Ga", 0.8275, 0.1663, 0.9999], ["N", 0.1588, 0.6611, 0.014], ["N", 0.3283, 0.001, 0.0126], ["N", 0.1664, 0.165, 0.0143], ["N", 0.3283, 0.4986, 0.015], ["N", 0.4988, 0.8306, 0.0154], ["N", 0.4967, 0.3307, 0.0127], ["N", 0.659, 0.6636, 0.0127], ["N", 0.8281, 0.9968, 0.0125], ["N", 0.6634, 0.1653, 0.0154], ["N", 0.8239, 0.4939, 0.0136], ["N", 0.9933, 0.8288, 0.0119], ["N", 0.9926, 0.3303, 0.0144], ["Ga", 0.1658, 0.6635, 0.0561], ["Ga", 0.3341, 0.0026, 0.0559], ["Ga", 0.1689, 0.1686, 0.0561], ["Ga", 0.3335, 0.5001, 0.0557], ["Ga", 0.5004, 0.8321, 0.0561], ["Ga", 0.5005, 0.3339, 0.0547], ["Ga", 0.6644, 0.6658, 0.0546], ["Ga", 0.8301, 0.9995, 0.0556], ["Ga", 0.6674, 0.1682, 0.0563], ["Ga", 0.8317, 0.4983, 0.0551], ["Ga", 0.9974, 0.8312, 0.0564], ["Ga", 0.9993, 0.3332, 0.0555], ["N", 0.0, 0.5, 0.0695], ["N", 0.1667, 0.8333, 0.0695], ["N", 0.0, 0.0, 0.0695], ["N", 0.1667, 0.3333, 0.0695], ["N", 0.3333, 0.6667, 0.0695], ["N", 0.3333, 0.1667, 0.0695], ["N", 0.5, 0.5, 0.0695], ["N", 0.6667, 0.8333, 0.0695], ["N", 0.5, 0.0, 0.0695], ["N", 0.6667, 0.3333, 0.0695], ["N", 0.8333, 0.6667, 0.0695], ["N", 0.8333, 0.1667, 0.0695], ["Ga", 0.0, 0.5, 0.1115], ["Ga", 0.1667, 0.8333, 0.1115], ["Ga", 0.0, 0.0, 0.1115], ["Ga", 0.1667, 0.3333, 0.1115], ["Ga", 0.3333, 0.6667, 0.1115], ["Ga", 0.3333, 0.1667, 0.1115], ["Ga", 0.5, 0.5, 0.1115], ["Ga", 0.6667, 0.8333, 0.1115], ["Ga", 0.5, 0.0, 0.1115], ["Ga", 0.6667, 0.3333, 0.1115], ["Ga", 0.8333, 0.6667, 0.1115], ["Ga", 0.8333, 0.1667, 0.1115], ["N", 0.1667, 0.6667, 0.1253], ["N", 0.3333, 1.0, 0.1253], ["N", 0.1667, 0.1667, 0.1253], ["N", 0.3333, 0.5, 0.1253], ["N", 0.5, 0.8333, 0.1253], ["N", 0.5, 0.3333, 0.1253], ["N", 0.6667, 0.6667, 0.1253], ["N", 0.8333, 1.0, 0.1253], ["N", 0.6667, 0.1667, 0.1253], ["N", 0.8333, 0.5, 0.1253], ["N", 0.0, 0.8333, 0.1253], ["N", 1.0, 0.3333, 0.1253], ["Ga", 0.1667, 0.6667, 0.1673], ["Ga", 0.3333, 1.0, 0.1673], ["Ga", 0.1667, 0.1667, 0.1673], ["Ga", 0.3333, 0.5, 0.1673], ["Ga", 0.5, 0.8333, 0.1673], ["Ga", 0.5, 0.3333, 0.1673], ["Ga", 0.6667, 0.6667, 0.1673], ["Ga", 0.8333, 1.0, 0.1673], ["Ga", 0.6667, 0.1667, 0.1673], ["Ga", 0.8333, 0.5, 0.1673], ["Ga", 0.0, 0.8333, 0.1673], ["Ga", 1.0, 0.3333, 0.1673], ["N", 0.0, 0.5, 0.181], ["N", 0.1667, 0.8333, 0.181], ["N", 0.0, 0.0, 0.181], ["N", 0.1667, 0.3333, 0.181], ["N", 0.3333, 0.6667, 0.181], ["N", 0.3333, 0.1667, 0.181], ["N", 0.5, 0.5, 0.181], ["N", 0.6667, 0.8333, 0.181], ["N", 0.5, 0.0, 0.181], ["N", 0.6667, 0.3333, 0.181], ["N", 0.8333, 0.6667, 0.181], ["N", 0.8333, 0.1667, 0.181], ["Ga", 0.0, 0.5, 0.2231], ["Ga", 0.1667, 0.8333, 0.2231], ["Ga", 0.0, 0.0, 0.2231], ["Ga", 0.1667, 0.3333, 0.2231], ["Ga", 0.3333, 0.6667, 0.2231], ["Ga", 0.3333, 0.1667, 0.2231], ["Ga", 0.5, 0.5, 0.2231], ["Ga", 0.6667, 0.8333, 0.2231], ["Ga", 0.5, 0.0, 0.2231], ["Ga", 0.6667, 0.3333, 0.2231], ["Ga", 0.8333, 0.6667, 0.2231], ["Ga", 0.8333, 0.1667, 0.2231], ["N", 0.1667, 0.6667, 0.2368], ["N", 0.3333, 1.0, 0.2368], ["N", 0.1667, 0.1667, 0.2368], ["N", 0.3333, 0.5, 0.2368], ["N", 0.5, 0.8333, 0.2368], ["N", 0.5, 0.3333, 0.2368], ["N", 0.6667, 0.6667, 0.2368], ["N", 0.8333, 1.0, 0.2368], ["N", 0.6667, 0.1667, 0.2368], ["N", 0.8333, 0.5, 0.2368], ["N", 0.0, 0.8333, 0.2368], ["N", 1.0, 0.3333, 0.2368], ["H", 0.3333, 1.0, 0.2587], ["H", 0.1667, 0.1667, 0.2587], ["H", 0.3333, 0.5, 0.2587], ["H", 0.5, 0.8333, 0.2587], ["H", 0.6667, 0.6667, 0.2587], ["H", 0.6667, 0.1667, 0.2587], ["H", 0.8333, 0.5, 0.2587], ["H", 0.0, 0.8333, 0.2587], ["H", 1.0, 0.3333, 0.2587], ["Si", 0.2995, 0.3343, 0.9483], ["Si", 0.3226, 0.5388, 0.7188], ["N", 0.8344, 0.2899, 0.7998], ["O", 0.0886, 0.8666, 0.6989], ["O", 0.5622, 0.849, 0.6946], ["O", 0.8162, 0.171, 0.6409], ["Sc", 0.0253, 0.5737, 0.7204], ["O", 0.6189, 0.149, 0.7538], ["N", 0.0569, 0.173, 0.7892], ["O", 0.662, 0.6853, 0.8976], ["Sc", 0.1077, 0.3504, 0.766], ["N", 0.9419, 0.3039, 0.8546], ["N", 0.1495, 0.1744, 0.6901], ["O", 0.8693, 0.6952, 0.6444], ["O", 0.794, 0.4376, 0.8473], ["O", 0.1648, 0.661, 0.8706], ["O", 0.3169, 0.1644, 0.6428], ["Si", 0.2402, 0.6591, 0.9011], ["O", 0.8017, 0.1665, 0.9605], ["Sc", 0.2292, 0.0822, 0.8469], ["N", 0.1095, 0.6734, 0.8099], ["N", 0.6444, 0.1568, 0.8475], ["O", 0.3432, 0.6424, 0.6422], ["Si", 0.6985, 0.2662, 0.7788], ["Sc", 0.4518, 0.2624, 0.9126], ["O", 0.493, 0.3262, 0.7439], ["N", 0.2957, 0.4963, 0.8564], ["Sc", 0.9448, 0.1374, 0.8286], ["O", 0.45, 0.6607, 0.7373], ["Sc", 0.763, 0.7563, 0.9333], ["O", 0.3578, 0.0849, 0.698], ["Sc", 0.2285, 0.8344, 0.7805], ["O", 0.7661, 0.4094, 0.7577], ["N", 0.776, 0.99, 0.8613], ["Sc", 0.8552, 0.3399, 0.6648], ["Si", 0.8695, 0.7238, 0.7586], ["O", 0.8362, 0.4646, 0.6972], ["O", 0.3042, 0.8869, 0.7348], ["O", 0.4474, 0.4669, 0.9602], ["O", 0.6544, 0.8272, 0.9577], ["Sc", 0.6806, 0.0079, 0.6657], ["O", 0.351, 0.2539, 0.8181], ["Si", 0.6488, 0.1382, 0.947], ["O", 0.0219, 0.4862, 0.643], ["O", 0.3442, 0.7011, 0.9633], ["O", 0.274, 0.5182, 0.7937], ["Sc", 0.3478, 0.2727, 0.7134], ["O", 0.6421, 0.1477, 0.6939], ["Sc", 0.6743, 0.7794, 0.7236], ["Sc", 0.6525, 0.3121, 0.7205], ["Sc", 0.02, 0.7823, 0.8275], ["N", 0.0849, 0.1363, 0.8567], ["O", 0.662, 0.9239, 0.7482], ["Sc", 0.9987, 0.3328, 0.9376], ["O", 0.8489, 0.3424, 0.9106], ["O", 0.4237, 0.8666, 0.8528], ["Sc", 0.617, 0.9444, 0.8327], ["N", 0.8423, 0.6702, 0.7934], ["Sc", 0.4903, 0.634, 0.8716], ["O", 0.308, 0.3304, 0.9131], ["Sc", 0.4796, 0.833, 0.9381], ["Sc", 0.805, 0.474, 0.9331], ["Sc", 0.5229, 0.6828, 0.6637], ["Sc", 0.9464, 0.5331, 0.7864], ["Sc", 0.9681, 0.4822, 0.8789], ["O", 0.8848, 0.8726, 0.7479], ["O", 0.562, 0.4989, 0.848], ["Sc", 0.7148, 0.7329, 0.8171], ["O", 0.3239, 0.1964, 0.9573], ["Sc", 0.4852, 0.0334, 0.8766], ["O", 0.7204, 0.7122, 0.6863], ["Sc", 0.4472, 0.6858, 0.7806], ["Sc", 0.493, 0.1686, 0.6649], ["Sc", 0.2801, 0.6793, 0.8329], ["Sc", 0.3747, 0.4488, 0.8219], ["Sc", 0.1473, 0.3172, 0.8805], ["O", 0.6327, 0.4186, 0.9062], ["N", 0.1519, 0.3181, 0.9613], ["O", 0.7209, 0.6236, 0.741], ["O", 0.9601, 0.475, 0.9609], ["Si", 0.1732, 0.1727, 0.6543], ["O", 0.5258, 0.7231, 0.8302], ["O", 0.6831, 0.3468, 0.6432], ["O", 0.5141, 0.0219, 0.6427], ["N", 0.1735, 0.9569, 0.8058], ["Si", 0.9975, 0.1698, 0.7006], ["O", 0.8654, 0.0159, 0.6892], ["Sc", 0.2178, 0.1305, 0.7836], ["O", 0.7726, 0.9395, 0.8041], ["O", 0.2622, 0.3923, 0.7368], ["Si", 0.8026, 0.2949, 0.8363], ["O", 0.1336, 0.4925, 0.9088], ["O", 0.2434, 0.7891, 0.919], ["O", 0.2046, 0.5748, 0.7065], ["O", 0.9521, 0.8875, 0.918], ["O", 0.0408, 0.4837, 0.7546], ["O", 0.3942, 0.8229, 0.7934], ["O", 0.995, 0.3078, 0.6871], ["O", 0.6428, 0.2807, 0.9583], ["Sc", 0.8003, 0.1533, 0.8876], ["Si", 0.2299, 0.9671, 0.7179], ["Sc", 0.1839, 0.4685, 0.6637], ["O", 0.5443, 0.5768, 0.7914], ["Sc", 0.5449, 0.2997, 0.8409], ["N", 0.407, 0.1664, 0.8738], ["O", 0.0026, 0.7006, 0.7499], ["O", 0.0417, 0.0163, 0.6414], ["O", 0.5558, 0.5387, 0.6415], ["O", 0.2188, 0.0713, 0.7418], ["Sc", 0.7383, 0.5751, 0.8756], ["Sc", 0.6164, 0.4698, 0.7715], ["Sc", 0.0747, 0.805, 0.9044], ["O", 0.6624, 0.8514, 0.6402], ["O", 0.4044, 0.7012, 0.9028], ["O", 0.5206, 0.0064, 0.9651], ["O", 0.7984, 0.6324, 0.9598], ["O", 0.8405, 0.76, 0.85], ["N", 0.9112, 0.6138, 0.9003], ["N", 0.1797, 0.3142, 0.6397], ["Sc", 0.9309, 0.8644, 0.6742], ["O", 0.3819, 0.5087, 0.6893], ["O", 0.1001, 0.8954, 0.8666], ["Sc", 0.9289, 0.9513, 0.877], ["O", 0.5421, 0.3489, 0.6892], ["Sc", 0.5354, 0.9717, 0.7272], ["N", 0.6028, 0.0671, 0.9142], ["Sc", 0.697, 0.5281, 0.6676], ["Sc", 0.8702, 0.0296, 0.7656], ["O", 0.9737, 0.1832, 0.7349], ["O", 0.5963, 0.3017, 0.7981], ["O", 0.9775, 0.19, 0.9077]]}, "definitions": "The barrier for holes is the channel's valence edge less the insulator's, and that for electrons is the insulator's conduction edge less the channel's. By our own rule, the glass's valence edge passes over one filled level for every 20 anions, which in oxides usually puts it 0.2 to 0.7 eV under the highest, and with nitrogen can put it further. Its conduction edge passes over up to as many empty levels that are spread over fewer than ten atoms.", "run_times": ["r²SCAN and HSE06 on the channel's crystal (4 atoms): 11 s on 16 vCPUs (Intel Xeon).", "melt, quench and vibrations of the glass with PET-MAD, 6 runs (110 atoms): 986 to 1,568 s each on 4 vCPUs (AMD EPYC, Intel Xeon).", "r²SCAN relaxation of the glass in the DFT code, 6 runs (110 atoms): 119 to 1,119 s each on 16 vCPUs (AMD EPYC, Intel Xeon).", "levels of the glass in the DFT code, once with HSE06 and twice with dielectric-dependent PBE0, 6 runs (110 atoms): 229 to 395 s each on 16 vCPUs (AMD EPYC, Intel Xeon).", "melt and quench of the insulator on the channel with PET-MAD, 10 runs (299 atoms): 839 to 1,743 s each on 16 vCPUs (AMD EPYC, Intel Xeon).", "r²SCAN relaxation of the stack in the DFT code, 10 runs (389 atoms): 345 to 870 s each on 16 vCPUs (AMD EPYC, Intel Xeon)."]}